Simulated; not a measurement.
{"formula": "MnMoN2", "space_group": "Pbcm", "property": "quasiparticle band gap", "method": {"name": "G₀W₀ from r²SCAN, without phonons or spin–orbit coupling, but for the values that name the coupling", "program": "VASP 6.6.1", "known_error": "In our tests on 16 magnetic insulators of 3d metals, G₀W₀ from r²SCAN missed the measured gap, mostly an optical one, by 0.35 eV on average and by 1.1 at worst, and was usually too narrow."}, "notes": ["Whether the gap is direct is judged in the zone of the magnetic cell, which is twice as large as the crystal's primitive cell and folds its bands.", "VASP gives the quasiparticle levels, in the ground state's magnetic order, and our own scripts extrapolate them in k-points and basis and interpolate them between k-points.", "The remaining notes are on the crystal's structure and ground state.", "r²SCAN can choose the wrong magnetic order, or give one to a crystal that really has none."], "caution": "Some of these results are doubtful; see the notes after them.", "values": {"band_gap_eV": 0.84, "gap_type": "indirect, but nearly direct", "least_direct_gap_eV": 0.88, "numerical_error_eV": 0.16, "band_gap_with_spin_orbit_eV": 0.84, "band_gap_in_r²SCAN_eV": 0.62, "quasiparticle_weight_at_valence_top": 0.75, "quasiparticle_weight_at_conduction_bottom": 0.75}, "structure": {"cell": {"a": 2.896, "b": 5.037, "c": 11.014}, "sites": [["Mn", "4c", 0.2117, 0.25, 0], ["Mo", "4d", 0.2504, 0.249, 0.25], ["N", "8e", 0.2527, 0.5839, 0.6319]], "relaxed_in": "r²SCAN", "starting_structure": "a calculated one from the Materials Project"}, "ground_state": {"method": "r²SCAN", "program": "our DFT code", "energy_above_hull_meV_per_atom": 11, "band_gap_eV": 0.61, "magnetic_order": "antiferromagnetic"}, "notes_on_the_results": {"notes": ["Other k-points, in another valley or along a flat band, lie so near an edge in energy that whether the gap is direct is too close to tell.", "By their charge within the atoms' spheres, at the nearest k-points that were calculated, the states at the top are 43% Mn d and 38% N p, and those at the bottom 30% Mo d and 28% Mn d. In these runs r²SCAN's own gap is 0.62 eV. The electrons' permittivity ε∞, in the RPA on r²SCAN's orbitals, is 17.5 on the finest mesh, and 15.6 on the one before. The quasiparticles' weights Z are 0.75 at the top and 0.75 at the bottom.", "Convergence: meshes of 4 and 16 k-points, with the screening and the empty bands cut off at 100 eV, put the two edge states 0.88 eV apart. Extrapolating the mesh changes that by −0.01 eV, and extrapolating the basis by −0.02 eV. These steps are numerical, and only their sum is G₀W₀'s gap. The basis's effect was found by G₀W₀ from r²SCAN+U on a coarse mesh, in the chemical cell with parallel spins, with cutoffs of up to 350 eV, and carried to these states by a fit on their orbitals. The gap's numerical error is about ±0.16 eV, mostly from the basis.", "With spin–orbit coupling and the spins along c, the gap is 0.84 eV. The shifts are those of like states in PBEsol+U, at the edges' k-points and others near them in energy. They are found in a fixed potential, so any reordering of the d orbitals is left out. Self-consistent r²SCAN+U was tried first, but didn't finish, or didn't reach this state or find its like levels.", "The remaining notes are on the crystal's structure and ground state.", "The crystal's relaxation began in space group P6_3/mmc with 8 atoms in the primitive cell, and didn't keep that symmetry.", "The crystal lies 11 meV per atom above another structure of this formula, one from our own calculations in space group P6_3/mmc.", "A non-collinear magnetic order, of which none was calculated, is likely to be lower."]}, "run_times": {"this_property": ["Our DFT code, r²SCAN single point with band energies (32 atoms, 192 k-points, bands at 2 k-points, spin-polarised): 25 s on 16 vCPUs (AMD EPYC)."]}}